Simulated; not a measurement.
{"formula": "Ta9O21(PO4)", "space_group": "I-4", "property": "effective masses", "method": {"name": "r²SCAN without spin–orbit coupling or phonons, as the bare bands' conductivity masses, averaged over each edge's carriers at 300 K", "program": "The DFT code and BoltzTraP2 26.3.1", "known_error": "We have no test on bands as narrow as its holes', whose masses depend strongly on the functional, and whose real carriers often hop as small polarons, while in our tests the electrons' masses of 12 semiconductors were 8% off HSE06's."}, "notes": ["A carrier's mass is the harmonic mean over directions.", "The distance to the next band is the least at one k-point, among the states within 0.1 eV of the edge.", "Coordinates of k are in the reciprocal axes of the conventional cell.", "The remaining notes are on the crystal's structure and ground state.", "In a wide-gap oxide of Ti, V, Nb, Ta, Mo or W, the gap in r²SCAN is typically 0 to 15% below the measured edge of absorption, by our tests."], "values": {"electron_mass_mₑ": 1.4, "electron_masses_by_direction_mₑ": {"in the ab plane": 1.6, "along c": 1.1}, "electron_density_of_states_mass_mₑ": 2.8, "effective_density_of_conduction_states_at_300_K_per_cm3": 1.2e+20, "conduction_bottom_at": "near k = (1, 0, 0.25)", "distance_to_the_next_conduction_band_eV": 0.0, "hole_mass_mₑ": 4.6, "hole_masses_by_direction_mₑ": {"in the ab plane": 5.4, "along c": 3.6}, "hole_density_of_states_mass_mₑ": 4.7, "effective_density_of_valence_states_at_300_K_per_cm3": 2.6e+20, "valence_top_at": "zone-boundary point k = (0.5, 0.5, 0.5)", "distance_to_the_next_valence_band_eV": 0.0}, "structure": {"cell": {"a": 15.613, "c": 3.832}, "sites": [["Ta", "2a", 0, 0, 0], ["Ta", "8g", 0.1067, 0.2198, 0.9915], ["Ta", "8g", 0.1151, 0.6724, 0.0025], ["P", "2c", 0, 0.5, 0.25], ["O", "2b", 0, 0, 0.5], ["O", "8g", 0.0097, 0.7211, 0.9921], ["O", "8g", 0.0525, 0.4359, 0.468], ["O", "8g", 0.054, 0.1154, 0.9969], ["O", "8g", 0.1135, 0.2531, 0.4904], ["O", "8g", 0.1446, 0.6556, 0.5109], ["O", "8g", 0.1757, 0.78, 0.0175]], "relaxed_in": "r²SCAN", "starting_structure": "a calculated one from the Materials Project"}, "ground_state": {"method": "r²SCAN", "program": "dft", "energy_above_hull_meV_per_atom": 0, "magnetic_order": "none"}, "run_times": {"this_property": ["r²SCAN single point with band energies, 6 runs (35 atoms, 24 k-points): from 19 s (bands at 24 k-points) to 2.6 min (bands at 320 k-points) on 16 vCPUs (AMD EPYC), summing to 8.9 min.", "r²SCAN single point with band energies (35 atoms, 24 k-points, bands at 1 k-point): 30 s on 4 vCPUs (AMD EPYC).", "BoltzTraP2, band interpolation and Boltzmann transport (35 atoms, 12 bands, 452 irreducible k-points): 18 s on 4 vCPUs (AMD EPYC).", "Together these used 2.4 vCPU-hours."]}}